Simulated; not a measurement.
{"formula": "AsPS3", "space_group": "Ima2", "property": "spin–orbit splittings at the band edges", "method": {"name": "r²SCAN with spin–orbit coupling", "program": "dft", "known_error": "In our tests on 11 semiconductors with no atom heavier than tellurium, r²SCAN's split-off energies were typically 5% under the measured ones (in Carrier and Wei, arXiv:cond-mat/0403409), while its gaps are usually too narrow, and its spin splittings have had only one test against measurement (Sakano et al., arXiv:1205.3005)."}, "notes": ["The bands, and so the gap, were made self-consistent with spin–orbit coupling, with no atom moved.", "Coordinates of k are in the reciprocal axes of the conventional cell.", "The remaining notes are on the crystal's structure and ground state.", "The gap in r²SCAN+rVV10 is typically 20 to 30% too narrow, by our tests."], "structure": {"cell": {"a": 6.319, "b": 7.033, "c": 12.229}, "sites": [["As", "4b", 0.25, 0.1797, 0], ["P", "4b", 0.25, 0.6672, 0.4755], ["S", "4b", 0.25, 0.7817, 0.6202], ["S", "8c", -0.0005, 0.7413, 0.3709]], "relaxed_in": "r²SCAN+rVV10", "starting_structure": "a calculated one from the Alexandria database"}, "values": {"r²SCAN_gap_without_the_coupling_eV": 1.87, "r²SCAN_gap_with_the_coupling_eV": 1.86, "valence_top_at": "zone-boundary point k = (0, 0, 1)", "conduction_bottom_at": "near k = (0.35, 0, 0)", "valence_spin_splitting_meV": 0, "valence_spin_splitting_coefficient_α_eV_Å": "under 0.05", "conduction_spin_splitting_meV": 28}, "ground_state": {"method": "r²SCAN+rVV10", "program": "dft", "energy_above_hull_meV_per_atom": 103, "magnetic_order": "none"}, "notes_on_the_results": {"notes": ["Without the coupling, neither edge is a threefold level that lies clear of the other bands, so no split-off energy is given.", "Spins at the valence edge: the band's two branches lie within 1 meV of each other. Near the zone-boundary point k = (0, 0, 1) they have no splitting that is linear in k, or one with a coefficient under 0.05 eV Å. The fit gives about 0.012, which is too small to be resolved here.", "Spins at the conduction edge: the band's two branches lie 28 meV apart, with their spins along [0 1 0]. The edge is a valley away from the k-points at which time reversal makes them meet, so it has no linear coefficient. Of such points the band comes nearest to the edge at the zone-boundary point k = (0.5, 0.5, 0), 125 meV higher, near which its branches part by 2αk, with α of 0.14 eV Å roughly along [1 0 0] and next to nothing across it."]}, "run_times": {"this_property": ["r²SCAN single point, 2 runs (10 atoms): 7 s (32 k-points) and 14 s (147 k-points) on 4 vCPUs (AMD EPYC).", "r²SCAN single point with band energies, 2 runs (10 atoms, 32 k-points): 15 s (bands at 25 k-points) and 21 s (bands at 67 k-points) on 4 vCPUs (AMD EPYC).", "r²SCAN+SOC single point with band energies (10 atoms, 32 k-points, with a search for the band edges over many further k-points): 34 s on 16 vCPUs (AMD EPYC).", "Together these used 13 vCPU-minutes."]}}